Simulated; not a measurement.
{"formula": "MnNi", "space_group": "P4/mmm", "property": "relaxed structure and ground state", "method": {"name": "vdW-DF-cx", "program": "VASP 6.6.1", "in_general": "The crystal is relaxed with density functional theory in VASP, a plane-wave PAW code, using vdW-DF-cx, a nonlocal van der Waals functional, with spin. DFT starts from a learned potential's guess (PET-MAD or PET-OMat) where that lies near the starting structure, and from the starting structure too where the guess goes far. A few collinear magnetic orders are tried wherever a moment survives, and the relaxation keeps the starting symmetry unless such an order lowers it. All this is at 0 K, for perfectly ordered crystals, without zero-point energy, spin–orbit coupling or a Hubbard U. VASP gives the energies, forces and stresses, and our own optimiser moves the atoms and the cell, with the stress corrected for the finite cutoff.", "caveats": ["This functional's exchange is a GGA's, which makes a magnetic insulator's gap far too narrow, or closes it. In our test rev-vdW-DF2 gave NiCl₂ 1.0 eV, where HSE06 gave 4.2."]}, "notes": ["This functional's exchange is a GGA's, which makes a magnetic insulator's gap far too narrow, or closes it. In our test rev-vdW-DF2 gave NiCl₂ 1.0 eV, where HSE06 gave 4.2."], "caution": "Some of these results are doubtful; see the notes after them.", "structure": {"cell": {"a": 2.509, "c": 3.552}, "sites": [["Mn", "1a", 0, 0, 0], ["Ni", "1d", 0.5, 0.5, 0.5]], "relaxed_in": "vdW-DF-cx", "starting_structure": "a calculated one from the Open Quantum Materials Database", "before_relaxation": {"space_group": "P4/mmm", "cell": {"a": 2.703, "c": 3.289}, "sites": [["Mn", "1a", 0, 0, 0], ["Ni", "1d", 0.5, 0.5, 0.5]]}}, "values": {"volume_Å3_per_atom": 11.18, "density_g_per_cm3": 8.44, "formation_energy_eV_per_atom": -0.162, "band_gap_eV": 0.0, "magnetic_order": "antiferromagnetic", "net_spin_moment_μB_per_formula_unit": 0.0, "largest_atomic_spin_moment_μB": 2.92}, "notes_on_the_results": {"notes": ["Relaxed MnNi: space group P4/mmm, 2 atoms in the primitive cell, 11.18 Å³ per atom, 8.44 g/cm³", "Neighbours: Mn has 4 Mn at 2.51 Å and 8 Ni at 2.51 Å [cuboctahedron]. Ni has 4 Ni at 2.51 Å and 8 Mn at 2.51 Å [cuboctahedron].", "DFT ends in this structure both from the starting structure and from a learned potential's guess.", "Formation energy: −0.162 eV per atom, from antiferromagnetic fcc Mn (space group Fm-3m, not its usual form) and ferromagnetic fcc Ni (space group Fm-3m).", "Magnetism: antiferromagnetic, with no net moment. Spins are opposed in all of the Mn–Mn pairs at 2.51 Å and in none at 3.55 Å. The spins form alternating (110) layers, 1.8 Å apart. The moments within atomic spheres, whose radii are about 0.4 of each atom's shortest bond and so grow with it, are Mn ±2.92 μB.", "This is the lowest state found from 19 collinear starts. On one structure close to the final one, rougher runs with fewer k-points give the states these energies in meV per Mn, by the share of Mn–Mn pairs that are opposed: this order (all at 2.51 Å and none at 3.55 Å), −418; all at 2.51 Å and 1/3 at 3.55 Å, −304; half at 2.51 Å and all at 3.55 Å, −70; parallel (1.9 μB on Mn), 0. With each relaxed and with the full k-points, this state lies 343 meV per Mn below parallel spins. The list leaves out further states, from +55 up.", "This order's structure is far from that of the state with which it's compared, and no relaxation from it ended with parallel spins, so their difference isn't counted as a coupling.", "Band gap (vdW-DF-cx): none, so it is a metal. Its electrons could fill whole bands, but these overlap the next by at least 1.67 eV. The density of states at the Fermi level, averaged over about 0.1 eV, is 0.22 per eV per atom."]}, "run_times": {"this_calculation": ["The learned potential PET-OMat, first guess at the structure, which DFT may not use (2 atoms): 12 s on 4 vCPUs (AMD EPYC).", "VASP, vdW-DF-cx single point, 26 runs (spin-polarised, light settings): from 19 s (2 atoms, 192 k-points) to 3.9 min (8 atoms, 448 k-points) on 16 vCPUs, summing to 25 min.", "The learned potential PET-OMat, finite-difference Hessian to precondition DFT's relaxation, 15 runs: from 7 s to 13 s (both of those: 4 atoms) on 4 vCPUs (AMD EPYC), summing to 2.6 min.", "VASP, vdW-DF-cx relaxation, 15 runs: from 1.7 min (4 atoms, 432 k-points, spin-polarised, 3 steps) to 11 min (4 atoms, 384 k-points, spin-polarised, 15 steps) on 16 vCPUs, summing to 65 min.", "VASP, vdW-DF-cx single point with band energies (4 atoms, 2,420 k-points, bands at 238 k-points, spin-polarised): 2.0 min on 16 vCPUs (AMD EPYC).", "Together these used 25 vCPU-hours."]}}